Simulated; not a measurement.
{"step": "Rh(cod)* → Rh(cyclo[CH2CH2CHCHCH2CHCHCH])* + H*", "abbreviations": {"cod": "1,5-cyclooctadiene, C8H12"}, "face": "Rh(211)", "about": "Part of a network of reactions for the thermal atomic layer deposition of Rh on itself. The slab was cut from the crystal at rev-vdW-DF2's lattice (a = 3.811 Å), and is 8.4 Å thick, with its lowest 50% of atoms held. It has (111) terraces three atoms wide, between (100) steps. In rev-vdW-DF2's tests of this slab with Cl, CO and an adatom, a finer k-mesh than the energies' moved an energy of adsorption by up to 0.02 eV (1.3%), a wider cell (where the site was the same) by 0.006 eV (0.4%), and more held layers by 0.03 eV (1.7%), where the percentages are of those energies' mean size. The clean slab has no moment in rev-vdW-DF2, but r²SCAN+rVV10 has a magnetic state that is 2 meV an atom lower, which isn't used.", "method": "Plane-wave PAW DFT in our DFT code. rev-vdW-DF2 made the structures and vibrations, from starts that learned potentials proposed, and r²SCAN+rVV10, optB88-vdW and RPBE are single points on those structures. optB88-vdW is close kin to rev-vdW-DF2, so their agreement shows little, and RPBE has no dispersion, so it binds large fragments too weakly. A star marks what is adsorbed. Each fragment is alone in its cell on a clean face, where a film that grows is crowded and rough. Energies are electronic, with no zero-point energy unless they say so. The slab is Rh72, with its lowest 36 atoms held, in a cell of 1.07 nm² by 27.5 Å, with a dipole correction. Its k-mesh is 2×2 shifted for structures and 3×3 for energies, which are extrapolated from a Gaussian smearing of 0.2 eV. Each energy had a search for lower electronic states. rev-vdW-DF2's also tested for a magnet, and the other methods have spin only where it found one. Wavenumbers are with the slab held still, so by the reduced mass the stretch of a bond to one of its atoms is too low, by up to about half where that atom is much the lighter. Reactants and products are each at their lowest found, and apart, from runs that aren't among those timed here. Atoms count as bonded within 1.22 times the sum of their covalent radii plus 0.1 Å, and hollows of different stacking aren't told apart.", "search": "The learned potential PET-MAD began 18 scans and 40 guesses with the bonds half made, and refined the lowest, which it also tried at 24 other places. Another learned potential climbed from 32 copies of the lowest tops. DFT tried 2 of the lowest paths, and a lower one may exist. Moves between sites and conformers are taken to be faster than the step. One calculator jumped between all these structures, which is the likely cause of any warning on its trajectory's energy.", "known_errors": ["Against 15 barriers of small molecules on Ru, Rh, Ir and NiAl, derived from measurements (three are those of functionals that match molecular beams, one of them RPBE), the mean absolute error was 0.41 eV (46% of the mean size) in rev-vdW-DF2, 0.50 (55%) in r²SCAN+rVV10, 0.35 (39%) in optB88-vdW and 0.16 (18%) in RPBE. On average rev-vdW-DF2 put the 7 from the gas 0.56 eV (77%) too low, the 5 splittings on the surface 0.29 eV (31%) too low and the 3 recombinations 0.28 eV (22%) too high. In rev-vdW-DF2, 29 differences between them of over 0.2 eV (0.87 on average) were 58% off, and 86% had the right sign. So rev-vdW-DF2 missed our pass mark (0.2 eV and 25%, with differences under 50% off and 85% right in sign). RPBE met it. Trends between faces are barely tested. No measured case had a halogen, a precursor or a large ligand, or was on Mo or a silicide.", "In all 26 whole reactions that were checked against tabulated enthalpies (of metal halides, carbonyls and RuO₄), all four methods put the way from the gaseous precursor to the film too far uphill, by a mean 1.6 to 1.9 eV a molecule (47% to 57% of the mean size). Their spread doesn't show this error, and how it's shared among the steps is unknown.", "A random 162 steps were searched again on PET-MAD alone, about three times as hard and from another seed. In rev-vdW-DF2 its top was over 0.1 eV lower (about 14% of a typical barrier) in 24, and that much higher in 11. Only 10 of the lower ones were converged saddles that lead to the products, and those were at most 0.5 eV lower.", "As a test of the program alone, VASP made r²SCAN+rVV10 single points on the same structures for 1099 steps of smaller fragments without spin. Its barriers differed from our DFT code's by a mean 0.004 eV (0.6% of their mean size), and by at most 0.03."], "outcome": "The top is a saddle that was converged on DFT's forces, with a negative curvature along its mode. DFT relaxations from its two sides gave the structures before and after it. Those could stop at 0.05 eV/Å, so either may be a shelf and no true minimum.", "top_above_the_reactants_eV": {"rev-vdW-DF2": 0.53, "r²SCAN+rVV10": 0.5, "optB88-vdW": 0.66, "RPBE": 0.69, "range": "0.19 eV, 32% of their mean size (0.16 eV without RPBE)"}, "reaction_energy_eV": {"rev-vdW-DF2": -0.23, "r²SCAN+rVV10": -0.33, "optB88-vdW": -0.11, "RPBE": -0.01, "range": "0.32 eV, 188% of their mean size (0.22 eV without RPBE)", "signs": "too near zero to tell"}, "rates": {"about": "By transition-state theory, at kT/h over the highest in free energy of the top and the two sides, with no tunnelling, diffusion or count of equivalent paths. Where two fragments meet, a constant is per site, and is to be multiplied by both coverages. The adsorbate's atoms vibrate harmonically on a rigid slab, with imaginary modes and those under 50 cm⁻¹ raised to that, which understates the entropy of what is loosely bound.", "°C": [200, 300, 400], "forward": {"rev-vdW-DF2_zero_point_change_to_the_top_eV": -0.17, "rev-vdW-DF2_prefactor_over_the_top_at_300_°C_per_s": "1.2e+12", "log10_rate_constant_per_s": {"rev-vdW-DF2": [8.2, 8.9, 9.4], "r²SCAN+rVV10": [8.5, 9.1, 9.6], "optB88-vdW": [6.8, 7.8, 8.4], "RPBE": [6.5, 7.5, 8.2], "range": [2.0, 1.6, 1.4], "range_without_RPBE": [1.7, 1.3, 1.2]}}, "backward": {"rev-vdW-DF2_zero_point_change_to_the_top_eV": 0.0, "rev-vdW-DF2_prefactor_over_the_top_at_300_°C_per_s": "7.0e+12", "log10_rate_constant_per_s": {"rev-vdW-DF2": [4.7, 6.1, 7.2], "r²SCAN+rVV10": [4.0, 5.5, 6.6], "optB88-vdW": [4.6, 6.1, 7.1], "RPBE": [5.4, 6.7, 7.7], "range": [1.4, 1.2, 1.1], "range_without_RPBE": [0.7, 0.6, 0.6]}}}, "in_rev-vdW-DF2": {"apart": {"Rh(cod)*": "Rh to 5 Rh", "Rh(cyclo[CH2CH2CHCHCH2CHCHCH])*": "Rh to 5 Rh; C to 1 Rh (×3); H to 1 Rh", "H*": "H to 2 Rh"}, "along_the_path": {"before": {"eV_against_the_top_on_the_structures_mesh": -0.01, "parting_C6–H7_Å": 1.28, "bonded": "Rh to 5 Rh; C to 1 Rh (×3); H to 1 Rh; H to 2 Rh"}, "top": {"eV_against_the_top_on_the_structures_mesh": 0.0, "parting_C6–H7_Å": 1.41, "bonded": "Rh to 5 Rh; C to 1 Rh (×3); H to 1 Rh; H to 2 Rh"}, "after": {"eV_against_the_top_on_the_structures_mesh": -0.55, "parting_C6–H7_Å": 3.43, "bonded": "Rh to 5 Rh; C to 1 Rh (×3); H to 1 Rh; H to 2 Rh"}}, "at_the_top": {"bonds_to_the_slab_Å": {"Rh1–Rh(s)": [2.58, 2.63, 2.69, 2.69, 2.71], "C2–Rh(s)": [2.44], "H3–Rh(s)": [1.96], "C4–Rh(s)": [2.13], "C6–Rh(s)": [2.31], "H7–Rh(s)": [1.78, 1.9]}, "own_bonds_Å": {"Rh1–C2": 2.15, "C2–H3": 1.15, "C2–C4": 1.48, "C4–C6": 1.45, "C6–C9": 1.53, "Rh1–C12": 2.2, "C9–C12": 1.52, "Rh1–C14": 2.15, "C12–C14": 1.41, "C14–C16": 1.51, "C2–C19": 1.55, "C16–C19": 1.54}, "bader_charge_e": 0.05, "bader_charges_e": {"Rh1": 0.21, "C2": -0.13, "C4": -0.08, "C6": -0.05, "C9": 0.06, "C12": -0.09, "C14": -0.09, "C16": 0.05, "C19": 0.05}, "work_function_eV": {"clean": 5.15, "with_it": 4.01}, "d_band_centre_of_the_bonded_atoms_when_clean_eV": -1.73, "largest_move_of_a_slab_atom_Å": 0.2, "wavenumbers_cm-1": "341i 62 80 94 118 139 150 180 212 255 295 330 347 389 414 457 506 585 636 676 717 754 783 807 830 848 869 924 934 956 981 1008 1034 1083 1109 1142 1169 1179 1198 1217 1255 1276 1304 1322 1327 1343 1358 1406 1417 1425 1444 1466 2417 2884 2919 2935 2951 2956 2972 2979 2987 3009 3012", "structure_Å": "Rh1 0.00 0.00 0.83; C2 -0.60 -1.49 2.26; H3 -0.24 -2.55 2.00; C4 -2.08 -1.48 2.15; H5 -2.60 -2.43 2.28; C6 -2.85 -0.28 2.43; H7 -3.42 0.31 1.28; H8 -3.83 -0.47 2.88; C9 -2.14 0.95 2.99; H10 -1.90 0.74 4.05; H11 -2.86 1.79 3.00; C12 -0.90 1.41 2.26; H13 -1.05 2.33 1.67; C14 0.43 1.12 2.62; H15 1.19 1.85 2.33; C16 0.86 0.12 3.66; H17 1.92 -0.13 3.46; H18 0.85 0.58 4.67; C19 0.03 -1.17 3.64; H20 -0.79 -1.12 4.38; H21 0.66 -2.02 3.95; Rh(s) 0.99 -0.74 -1.43; Rh(s) -1.12 1.00 -1.40; Rh(s) 1.31 1.80 -0.68; Rh(s) -2.52 -0.77 0.19; Rh(s) -0.34 -2.49 0.05; Rh(s) -4.67 0.95 0.00"}}, "run_times": ["a search for a fragment's poses with the learned potential PET-MAD (93 atoms): 1,453 s on 16 vCPUs (Intel Xeon).", "a search for a step's saddles with the learned potential PET-MAD (93 atoms): 630 s on 16 vCPUs (AMD EPYC).", "rev-vdW-DF2 search for a saddle and its ends in our DFT code, with the learned potential PET-MAD choosing the steps, 2 runs (93 atoms): 571 to 857 s each on 16 vCPUs (AMD EPYC, Intel Xeon).", "rev-vdW-DF2 relaxation of a slab in our DFT code (72 atoms): 34 s on 16 vCPUs (AMD EPYC).", "rev-vdW-DF2 single point on a slab in our DFT code, with a search for lower electronic states, 3 runs (72 to 93 atoms): 21 to 646 s each on 16 vCPUs (AMD EPYC, Intel Xeon).", "r²SCAN+rVV10 single point on a slab in our DFT code, with a search for lower electronic states, 2 runs (72 to 93 atoms): 139 to 412 s each on 16 vCPUs (AMD EPYC, Intel Xeon).", "optB88-vdW single point on a slab in our DFT code, with a search for lower electronic states, 2 runs (72 to 93 atoms): 38 to 59 s each on 16 vCPUs (AMD EPYC).", "RPBE single point on a slab in our DFT code, with a search for lower electronic states, 2 runs (72 to 93 atoms): 29 to 78 s each on 16 vCPUs (AMD EPYC).", "searches for saddles and their ends with a learned potential, and not DFT (93 atoms): 23 s on one shared H100.", "rev-vdW-DF2 force constants of an adsorbate by finite differences in our DFT code, 4 runs (93 atoms): 889 to 1,398 s each on 16 vCPUs (Intel Xeon)."]}